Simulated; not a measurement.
{"formula": "RbRhF4", "space_group": "C2/c", "property": "spin–orbit splittings at the band edges", "method": {"name": "r²SCAN with spin–orbit coupling", "program": "dft", "known_error": "In our tests on 11 semiconductors with no atom heavier than tellurium, r²SCAN's split-off energies were typically 5% under the measured ones (in Carrier and Wei, arXiv:cond-mat/0403409), while its gaps are usually too narrow, and its spin splittings have had only one test against measurement (Sakano et al., arXiv:1205.3005)."}, "notes": ["The bands, and so the gap, were made self-consistent with spin–orbit coupling, with no atom moved.", "The crystal has an inversion, which with time reversal keeps every level twofold, so no band's spins are split.", "Coordinates of k are in the reciprocal axes of the conventional cell.", "The remaining notes are on the crystal's structure and ground state.", "In our tests on compounds of Rh, Ir, Pd, Pt or Au with oxygen or a halogen, the gap in r²SCAN was typically 30 to 50% narrower than HSE06's, which may itself be too wide."], "structure": {"cell": {"a": 13.975, "b": 5.249, "c": 5.223, "beta": 109.83}, "sites": [["Rb", "4e", 0, 0.2315, 0.25], ["Rh", "4c", 0.25, 0.25, 0], ["F", "8f", 0.103, 0.3108, 0.8365], ["F", "8f", 0.2158, 0.0797, 0.2986]], "relaxed_in": "r²SCAN", "starting_structure": "a calculated one from the Alexandria database"}, "values": {"r²SCAN_gap_without_the_coupling_eV": 1.27, "r²SCAN_gap_with_the_coupling_eV": 1.23, "valence_top_at": "Γ", "conduction_bottom_at": "zone-boundary point k = (1, 0, 0)", "valence_spin_splitting_meV": 0, "valence_spin_splitting_coefficient_α_eV_Å": 0, "conduction_spin_splitting_meV": 0, "conduction_spin_splitting_coefficient_α_eV_Å": 0}, "ground_state": {"method": "r²SCAN", "program": "dft", "energy_above_hull_meV_per_atom": 1, "magnetic_order": "none"}, "notes_on_the_results": {"notes": ["Without the coupling, neither edge is a threefold level that lies clear of the other bands, so no split-off energy is given."]}, "run_times": {"this_property": ["r²SCAN+SOC single point with band energies (12 atoms, 60 k-points, with a search for the band edges over many further k-points): 9 s on 16 vCPUs (AMD EPYC)."]}}